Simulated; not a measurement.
{"series": "the step X–H + H′₂ → X–H′ + HH′ (X is the site's own atom), at the dangling bonds in a stack of SiO₂ on Si(001) (model 3)", "what_changes": "the site", "about": "These values are gathered from the members' own records, and the series may have further members that aren't given here. A pair of members is compared in the methods that have both. The methods disagree on it if two put it in opposite orders, each by more than any stated margin, and it's otherwise too close to tell if one is within that margin. Signs are counted likewise. A percentage is null where the mean size is within the margin. Agreement between methods doesn't show that they're right.", "quantities": [{"quantity": "the barrier from the start, in eV", "methods_and_checks": ["Plane-wave PAW DFT, with waves that fade out about a cutoff of 510 eV and end at 561, the one k-point (¼, ¼, ¼) and 0.01 eV of Gaussian smearing. A learned potential proposed each route, and r²SCAN and HSE06 each relaxed its ends and its elastic band, unless a member's note says otherwise. The other hybrids are single points on HSE06's path, and the other functionals on r²SCAN's. Each member has its own lowest route, so the partner atoms can differ, as well as what the series changes. A route has a start and an end. Each is this route's own local minimum, with the reactants or the products side by side, and their lowest form can lie well under it. Against 10 measured activation energies of H₂'s reaction with dangling bonds and of the H's loss, with zero-point terms, HSE06 was 0.35 eV off on average (16% of their size). That missed our marks, but beat predicting no change between like cases. The others' mean misses were: HISS 0.36 eV (17%), r²SCAN 0.39 eV (18%). At the Si and Ge of a channel, its barriers counted from H₂ in the gas were on average 0.33 eV too low (21%), and its energies to free an H atom 0.48 eV too high (18%). Some of the measured barriers count from H₂ dissolved in the oxide, which could move that first error by 0.1 eV (6%) either way. Those are all in Si, SiGe, SiC or SiO₂, and no other material's, passivant's or step's energy was checked. On SiO₂ on Si(001) (model 3): The disorder of so small a cell leaves a built-in field of about 0.5 V/nm in the film, in HSE06, which shifts its levels with depth."], "members": [{"member": "a dangling bond on O, backed by one Si, at H115, 5.3 Å into the amorphous SiO₂ from interface 1, Si(001) under SiO₂", "note": "In r²SCAN another route's end, with the products placed otherwise, lies 0.07 eV under this one's, so the barrier from there is that much higher.", "HSE06": 2.81, "HISS": 3.03, "r²SCAN": 2.75, "r²SCAN+rVV10": 2.74, "RPBE": 2.61}, {"member": "a dangling bond on Si, backed by three O, at H113, 3.6 Å into the amorphous SiO₂ from interface 2, Si(001) under SiO₂", "HSE06": 2.34, "HISS": 2.52, "r²SCAN": 2.34, "r²SCAN+rVV10": 2.35, "RPBE": 2.19}, {"member": "a dangling bond on Si, backed by three Si (a centre of the Pb family), at H106, 0.9 Å into the Si from interface 1, Si(001) under SiO₂", "HSE06": 2.59, "HISS": 2.79, "r²SCAN": 2.57, "r²SCAN+rVV10": 2.56, "RPBE": 2.48}, {"member": "a dangling bond on Si, backed by two Si and one O, at H111, 0.7 Å into the Si from interface 2, Si(001) under SiO₂", "note": "In r²SCAN another route's end, with the products placed otherwise, lies 0.20 eV under this one's, so the barrier from there is that much higher.", "HSE06": 1.44, "HISS": 1.65, "r²SCAN": 1.46, "r²SCAN+rVV10": 1.46, "RPBE": 1.33}], "agreement": {"margin": 0.05, "all methods": {"on_each_member's_sign": {"agree": 4, "disagree": 0}, "on_each_pair's_order": {"agree": 6, "disagree": 0}}, "HISS against HSE06": {"on_each_member's_sign": {"agree": 4, "disagree": 0}, "on_each_pair's_order": {"agree": 6, "disagree": 0}, "mean_difference": 0.203, "mean_absolute_difference_as_percent_of_the_mean_size": 8.8, "mean_absolute_difference_in_changes_between_members_as_percent_of_their_mean_size": 3.0}, "r²SCAN against HSE06": {"on_each_member's_sign": {"agree": 4, "disagree": 0}, "on_each_pair's_order": {"agree": 6, "disagree": 0}, "mean_difference": -0.015, "mean_absolute_difference_as_percent_of_the_mean_size": 1.1, "mean_absolute_difference_in_changes_between_members_as_percent_of_their_mean_size": 6.0}, "r²SCAN+rVV10 against HSE06": {"on_each_member's_sign": {"agree": 4, "disagree": 0}, "on_each_pair's_order": {"agree": 6, "disagree": 0}, "mean_difference": -0.0175, "mean_absolute_difference_as_percent_of_the_mean_size": 1.4, "mean_absolute_difference_in_changes_between_members_as_percent_of_their_mean_size": 7.1}, "RPBE against HSE06": {"on_each_member's_sign": {"agree": 4, "disagree": 0}, "on_each_pair's_order": {"agree": 6, "disagree": 0}, "mean_difference": -0.142, "mean_absolute_difference_as_percent_of_the_mean_size": 6.2, "mean_absolute_difference_in_changes_between_members_as_percent_of_their_mean_size": 7.1}}}, {"quantity": "the reverse barrier, in eV", "methods_and_checks": ["Plane-wave PAW DFT, with waves that fade out about a cutoff of 510 eV and end at 561, the one k-point (¼, ¼, ¼) and 0.01 eV of Gaussian smearing. A learned potential proposed each route, and r²SCAN and HSE06 each relaxed its ends and its elastic band, unless a member's note says otherwise. The other hybrids are single points on HSE06's path, and the other functionals on r²SCAN's. Each member has its own lowest route, so the partner atoms can differ, as well as what the series changes. A route has a start and an end. Each is this route's own local minimum, with the reactants or the products side by side, and their lowest form can lie well under it. Against 10 measured activation energies of H₂'s reaction with dangling bonds and of the H's loss, with zero-point terms, HSE06 was 0.35 eV off on average (16% of their size). That missed our marks, but beat predicting no change between like cases. The others' mean misses were: HISS 0.36 eV (17%), r²SCAN 0.39 eV (18%). At the Si and Ge of a channel, its barriers counted from H₂ in the gas were on average 0.33 eV too low (21%), and its energies to free an H atom 0.48 eV too high (18%). Some of the measured barriers count from H₂ dissolved in the oxide, which could move that first error by 0.1 eV (6%) either way. Those are all in Si, SiGe, SiC or SiO₂, and no other material's, passivant's or step's energy was checked. On SiO₂ on Si(001) (model 3): The disorder of so small a cell leaves a built-in field of about 0.5 V/nm in the film, in HSE06, which shifts its levels with depth."], "members": [{"member": "a dangling bond on O, backed by one Si, at H115, 5.3 Å into the amorphous SiO₂ from interface 1, Si(001) under SiO₂", "note": "In r²SCAN another route's end, with the products placed otherwise, lies 0.07 eV under this one's, so the barrier from there is that much higher.", "HSE06": 2.9, "HISS": 3.1, "r²SCAN": 2.82, "r²SCAN+rVV10": 2.8, "RPBE": 2.79}, {"member": "a dangling bond on Si, backed by three O, at H113, 3.6 Å into the amorphous SiO₂ from interface 2, Si(001) under SiO₂", "HSE06": 2.7, "HISS": 2.85, "r²SCAN": 2.63, "r²SCAN+rVV10": 2.62, "RPBE": 2.7}, {"member": "a dangling bond on Si, backed by three Si (a centre of the Pb family), at H106, 0.9 Å into the Si from interface 1, Si(001) under SiO₂", "HSE06": 2.46, "HISS": 2.66, "r²SCAN": 2.44, "r²SCAN+rVV10": 2.44, "RPBE": 2.3}, {"member": "a dangling bond on Si, backed by two Si and one O, at H111, 0.7 Å into the Si from interface 2, Si(001) under SiO₂", "note": "In r²SCAN another route's end, with the products placed otherwise, lies 0.20 eV under this one's, so the barrier from there is that much higher.", "HSE06": 1.41, "HISS": 1.54, "r²SCAN": 1.34, "r²SCAN+rVV10": 1.33, "RPBE": 1.34}], "agreement": {"margin": 0.05, "all methods": {"on_each_member's_sign": {"agree": 4, "disagree": 0}, "on_each_pair's_order": {"agree": 6, "disagree": 0}}, "HISS against HSE06": {"on_each_member's_sign": {"agree": 4, "disagree": 0}, "on_each_pair's_order": {"agree": 6, "disagree": 0}, "mean_difference": 0.17, "mean_absolute_difference_as_percent_of_the_mean_size": 7.2, "mean_absolute_difference_in_changes_between_members_as_percent_of_their_mean_size": 5.5}, "r²SCAN against HSE06": {"on_each_member's_sign": {"agree": 4, "disagree": 0}, "on_each_pair's_order": {"agree": 6, "disagree": 0}, "mean_difference": -0.06, "mean_absolute_difference_as_percent_of_the_mean_size": 2.5, "mean_absolute_difference_in_changes_between_members_as_percent_of_their_mean_size": 3.8}, "r²SCAN+rVV10 against HSE06": {"on_each_member's_sign": {"agree": 4, "disagree": 0}, "on_each_pair's_order": {"agree": 6, "disagree": 0}, "mean_difference": -0.07, "mean_absolute_difference_as_percent_of_the_mean_size": 3.0, "mean_absolute_difference_in_changes_between_members_as_percent_of_their_mean_size": 5.1}, "RPBE against HSE06": {"on_each_member's_sign": {"agree": 4, "disagree": 0}, "on_each_pair's_order": {"agree": 6, "disagree": 0}, "mean_difference": -0.085, "mean_absolute_difference_as_percent_of_the_mean_size": 3.6, "mean_absolute_difference_in_changes_between_members_as_percent_of_their_mean_size": 11.0}}}, {"quantity": "the reaction energy, in eV", "methods_and_checks": ["Plane-wave PAW DFT, with waves that fade out about a cutoff of 510 eV and end at 561, the one k-point (¼, ¼, ¼) and 0.01 eV of Gaussian smearing. A learned potential proposed each route, and r²SCAN and HSE06 each relaxed its ends and its elastic band, unless a member's note says otherwise. The other hybrids are single points on HSE06's path, and the other functionals on r²SCAN's. Each member has its own lowest route, so the partner atoms can differ, as well as what the series changes. A route has a start and an end. Each is this route's own local minimum, with the reactants or the products side by side, and their lowest form can lie well under it. Against 10 measured activation energies of H₂'s reaction with dangling bonds and of the H's loss, with zero-point terms, HSE06 was 0.35 eV off on average (16% of their size). That missed our marks, but beat predicting no change between like cases. The others' mean misses were: HISS 0.36 eV (17%), r²SCAN 0.39 eV (18%). At the Si and Ge of a channel, its barriers counted from H₂ in the gas were on average 0.33 eV too low (21%), and its energies to free an H atom 0.48 eV too high (18%). Some of the measured barriers count from H₂ dissolved in the oxide, which could move that first error by 0.1 eV (6%) either way. Those are all in Si, SiGe, SiC or SiO₂, and no other material's, passivant's or step's energy was checked. On SiO₂ on Si(001) (model 3): The disorder of so small a cell leaves a built-in field of about 0.5 V/nm in the film, in HSE06, which shifts its levels with depth."], "members": [{"member": "a dangling bond on O, backed by one Si, at H115, 5.3 Å into the amorphous SiO₂ from interface 1, Si(001) under SiO₂", "note": "In r²SCAN another route's end, with the products placed otherwise, lies 0.07 eV under this one's, so the barrier from there is that much higher.", "HSE06": -0.09, "HISS": -0.08, "r²SCAN": -0.06, "r²SCAN+rVV10": -0.06, "RPBE": -0.18}, {"member": "a dangling bond on Si, backed by three O, at H113, 3.6 Å into the amorphous SiO₂ from interface 2, Si(001) under SiO₂", "HSE06": -0.36, "HISS": -0.33, "r²SCAN": -0.29, "r²SCAN+rVV10": -0.27, "RPBE": -0.51}, {"member": "a dangling bond on Si, backed by three Si (a centre of the Pb family), at H106, 0.9 Å into the Si from interface 1, Si(001) under SiO₂", "HSE06": 0.14, "HISS": 0.12, "r²SCAN": 0.13, "r²SCAN+rVV10": 0.12, "RPBE": 0.18}, {"member": "a dangling bond on Si, backed by two Si and one O, at H111, 0.7 Å into the Si from interface 2, Si(001) under SiO₂", "note": "In r²SCAN another route's end, with the products placed otherwise, lies 0.20 eV under this one's, so the barrier from there is that much higher.", "HSE06": 0.03, "HISS": 0.11, "r²SCAN": 0.13, "r²SCAN+rVV10": 0.13, "RPBE": -0.01}], "agreement": {"margin": 0.05, "all methods": {"on_each_member's_sign": {"agree": 3, "disagree": 0, "too_close_to_tell": 1}, "on_each_pair's_order": {"agree": 5, "disagree": 0, "too_close_to_tell": 1}}, "HISS against HSE06": {"on_each_member's_sign": {"agree": 3, "disagree": 0, "too_close_to_tell": 1}, "on_each_pair's_order": {"agree": 5, "disagree": 0, "too_close_to_tell": 1}, "mean_difference": 0.025, "mean_absolute_difference_as_percent_of_the_mean_size": 22.6, "mean_absolute_difference_in_changes_between_members_as_percent_of_their_mean_size": 19.8}, "r²SCAN against HSE06": {"on_each_member's_sign": {"agree": 3, "disagree": 0, "too_close_to_tell": 1}, "on_each_pair's_order": {"agree": 5, "disagree": 0, "too_close_to_tell": 1}, "mean_difference": 0.0475, "mean_absolute_difference_as_percent_of_the_mean_size": 33.9, "mean_absolute_difference_in_changes_between_members_as_percent_of_their_mean_size": 22.8}, "r²SCAN+rVV10 against HSE06": {"on_each_member's_sign": {"agree": 3, "disagree": 0, "too_close_to_tell": 1}, "on_each_pair's_order": {"agree": 5, "disagree": 0, "too_close_to_tell": 1}, "mean_difference": 0.05, "mean_absolute_difference_as_percent_of_the_mean_size": 38.7, "mean_absolute_difference_in_changes_between_members_as_percent_of_their_mean_size": 25.9}, "RPBE against HSE06": {"on_each_member's_sign": {"agree": 3, "disagree": 0, "too_close_to_tell": 1}, "on_each_pair's_order": {"agree": 6, "disagree": 0}, "mean_difference": -0.06, "mean_absolute_difference_as_percent_of_the_mean_size": 51.6, "mean_absolute_difference_in_changes_between_members_as_percent_of_their_mean_size": 38.3}}}, {"quantity": "the top's height over the separated reactants, with the site neutral, any molecule in the gas and any carrier at the band edge of Si, in eV", "methods_and_checks": ["Plane-wave PAW DFT, with waves that fade out about a cutoff of 510 eV and end at 561, the one k-point (¼, ¼, ¼) and 0.01 eV of Gaussian smearing. A learned potential proposed each route, and r²SCAN and HSE06 each relaxed its ends and its elastic band, unless a member's note says otherwise. The other hybrids are single points on HSE06's path, and the other functionals on r²SCAN's. Each member has its own lowest route, so the partner atoms can differ, as well as what the series changes. A route has a start and an end. Each is this route's own local minimum, with the reactants or the products side by side, and their lowest form can lie well under it. Against 10 measured activation energies of H₂'s reaction with dangling bonds and of the H's loss, with zero-point terms, HSE06 was 0.35 eV off on average (16% of their size). That missed our marks, but beat predicting no change between like cases. The others' mean misses were: HISS 0.36 eV (17%), r²SCAN 0.39 eV (18%). At the Si and Ge of a channel, its barriers counted from H₂ in the gas were on average 0.33 eV too low (21%), and its energies to free an H atom 0.48 eV too high (18%). Some of the measured barriers count from H₂ dissolved in the oxide, which could move that first error by 0.1 eV (6%) either way. Those are all in Si, SiGe, SiC or SiO₂, and no other material's, passivant's or step's energy was checked. On SiO₂ on Si(001) (model 3): The disorder of so small a cell leaves a built-in field of about 0.5 V/nm in the film, in HSE06, which shifts its levels with depth."], "members": [{"member": "a dangling bond on O, backed by one Si, at H115, 5.3 Å into the amorphous SiO₂ from interface 1, Si(001) under SiO₂", "note": "In r²SCAN another route's end, with the products placed otherwise, lies 0.07 eV under this one's, so the barrier from there is that much higher.", "HSE06": 2.97, "HISS": 3.15, "r²SCAN": 2.88, "r²SCAN+rVV10": 2.78, "RPBE": 2.98}, {"member": "a dangling bond on Si, backed by three O, at H113, 3.6 Å into the amorphous SiO₂ from interface 2, Si(001) under SiO₂", "HSE06": 2.72, "HISS": 2.85, "r²SCAN": 2.62, "r²SCAN+rVV10": 2.53, "RPBE": 2.82}, {"member": "a dangling bond on Si, backed by three Si (a centre of the Pb family), at H106, 0.9 Å into the Si from interface 1, Si(001) under SiO₂", "HSE06": 2.74, "HISS": 2.89, "r²SCAN": 2.64, "r²SCAN+rVV10": 2.54, "RPBE": 2.83}, {"member": "a dangling bond on Si, backed by two Si and one O, at H111, 0.7 Å into the Si from interface 2, Si(001) under SiO₂", "note": "In r²SCAN another route's end, with the products placed otherwise, lies 0.20 eV under this one's, so the barrier from there is that much higher.", "HSE06": 2.24, "HISS": 2.39, "r²SCAN": 2.2, "r²SCAN+rVV10": 2.1, "RPBE": 2.44}], "agreement": {"margin": 0.05, "all methods": {"on_each_member's_sign": {"agree": 4, "disagree": 0}, "on_each_pair's_order": {"agree": 5, "disagree": 0, "too_close_to_tell": 1}}, "HISS against HSE06": {"on_each_member's_sign": {"agree": 4, "disagree": 0}, "on_each_pair's_order": {"agree": 5, "disagree": 0, "too_close_to_tell": 1}, "mean_difference": 0.152, "mean_absolute_difference_as_percent_of_the_mean_size": 5.7, "mean_absolute_difference_in_changes_between_members_as_percent_of_their_mean_size": 6.8}, "r²SCAN against HSE06": {"on_each_member's_sign": {"agree": 4, "disagree": 0}, "on_each_pair's_order": {"agree": 5, "disagree": 0, "too_close_to_tell": 1}, "mean_difference": -0.0825, "mean_absolute_difference_as_percent_of_the_mean_size": 3.1, "mean_absolute_difference_in_changes_between_members_as_percent_of_their_mean_size": 8.6}, "r²SCAN+rVV10 against HSE06": {"on_each_member's_sign": {"agree": 4, "disagree": 0}, "on_each_pair's_order": {"agree": 5, "disagree": 0, "too_close_to_tell": 1}, "mean_difference": -0.18, "mean_absolute_difference_as_percent_of_the_mean_size": 6.7, "mean_absolute_difference_in_changes_between_members_as_percent_of_their_mean_size": 8.1}, "RPBE against HSE06": {"on_each_member's_sign": {"agree": 4, "disagree": 0}, "on_each_pair's_order": {"agree": 5, "disagree": 0, "too_close_to_tell": 1}, "mean_difference": 0.1, "mean_absolute_difference_as_percent_of_the_mean_size": 3.7, "mean_absolute_difference_in_changes_between_members_as_percent_of_their_mean_size": 26.2}}}]}